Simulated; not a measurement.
{"formula": "BaMg3TiN4", "space_group": "Cm", "property": "point defect", "of": {"defect": "N vacancy", "site": ["N", "2a", 0.62, 0, 0.3696]}, "method": {"name": "HSE06 supercell at one k-point, with the atoms held where r²SCAN left them after a search in PBEsol, and corrected for its size", "program": "VASP 6.6.1, with our DFT code for the band gap and the permittivities, and pydefect 0.10.1 for the correction", "known_error": "Seven anion vacancies' levels were 0.5 eV from measured ones on average."}, "notes": ["The remaining notes are on the crystal's structure and ground state.", "The gap in r²SCAN is typically 20 to 30% too narrow, by our tests."], "caution": "Some of these results are doubtful; see the notes after them.", "values": {"host_band_gap_eV": 3.33, "stable_charges": [3, 2, 1, 0], "further_charges_may_be_stable": true, "transition_levels": [{"charges": "+3/+2", "above_valence_band_eV": 0.67, "below_conduction_band_eV": 2.66}, {"charges": "+2/+1", "above_valence_band_eV": 1.41, "below_conduction_band_eV": 1.92}, {"charges": "+1/0", "above_valence_band_eV": 2.62, "below_conduction_band_eV": 0.71}]}, "structure": {"cell": {"a": 11.807, "b": 3.516, "c": 8.434, "beta": 134.28}, "sites": [["Ba", "2a", 0, 0, 0], ["Mg", "2a", 0.1848, 0, 0.5553], ["Mg", "2a", 0.3748, 0, 0.1948], ["Mg", "2a", 0.651, 0, 0.8303], ["Ti", "2a", 0.8204, 0, 0.4572], ["N", "2a", 0.2541, 0, 0.8546], ["N", "2a", 0.4044, 0, 0.6183], ["N", "2a", 0.62, 0, 0.3696], ["N", "2a", 0.7781, 0, 0.1967]], "relaxed_in": "r²SCAN", "starting_structure": "a calculated one, made by putting other elements into a structure from the Materials Project or the Crystallography Open Database and relaxing it with the learned potential PET-OMat"}, "ground_state": {"method": "r²SCAN", "program": "our DFT code", "energy_above_hull_meV_per_atom": 0, "magnetic_order": "none"}, "notes_on_the_results": {"notes": ["Charges from +3 to −1 were calculated, in a supercell of 72 atoms whose images lie 11.0 Å apart. There, at one mean-value k-point, away from Γ, VASP relaxed 15 defect structures with PBEsol, and then, with r²SCAN, the best at each charge that the defect held. A relaxation stops, often at its first step in the second functional, once it is predicted to gain under 4 meV more in the first or 8 meV in the second, and that gain is counted. One that runs out of steps may have up to 50 meV left. The size correction (after Kumagai and Oba) uses a static permittivity of 14.8 to 17.2 by axis. Of three sites it is on the one that is lowest at a charge of +3, by 0.17 and 1.21 eV in PBEsol. Its other charges were started only there, and on another site its levels may differ. Of the four sites that N has, only three were calculated.", "VASP then ran HSE06 on five of the defect's structures and on the perfect cell, with the atoms held. Those are the states that were stable in r²SCAN or might become so, and the hybrid hasn't tested any other charge. The valence-band top is the perfect cell's highest level, moved by r²SCAN's step from its k-point to the true top, and the gap of 3.3 eV is HSE06's by our DFT code.", "A charge of −1 isn't counted, since its last carriers may belong to the host, and stay near the defect only in so small a cell. But it may be a real state of the defect.", "As the Fermi level rises through the gap, the defect's charge seems to go from +3 to +2, then +1, then 0, then −1. (+3/+2) lies 0.67 eV above the valence-band top and 2.66 eV below the conduction-band bottom. (+2/+1) lies 1.41 eV above the valence-band top and 1.92 eV below the conduction-band bottom. (+1/0) lies 2.62 eV above the valence-band top and 0.71 eV below the conduction-band bottom. (0/−1) isn't settled, and came out 3.00 eV above the valence-band top and 0.33 eV below the conduction-band bottom.", "Counting from the valence-band top, the study from r²SCAN's energies, in the same gap, has (+3/+2) at 0.62 eV; (+2/+1) at 1.44 eV; (+1/0) at 2.66 eV.", "At a charge of +3, its nearest Ti (at first 1.93 Å away) moves about 0.8 Å outwards, and its 3 nearest Mg (at first 2.11 to 2.14 Å away) move about 0.25 Å outwards. At a charge of +2, with one unpaired electron, its nearest Ti (at first 1.93 Å away) moves about 0.85 Å outwards, and its 3 nearest Mg (at first 2.11 to 2.14 Å away) move about 0.1 Å outwards. At a charge of +1, its nearest Ti (at first 1.93 Å away) moves about 0.8 Å outwards, and its 3 nearest Mg (at first 2.11 to 2.14 Å away) move by under 0.05 Å on average. At a charge of 0, with one unpaired electron and 69% of the atoms' spin on one Ti, its nearest Ti (at first 1.93 Å away) moves about 0.4 Å outwards, and its 3 nearest Mg (at first 2.11 to 2.14 Å away) move by under 0.05 Å on average. At a charge of −1, its nearest Ti (at first 1.93 Å away) moves about 0.45 Å outwards, and its 3 nearest Mg (at first 2.11 to 2.14 Å away) move by under 0.05 Å on average.", "The study in r²SCAN has these doubts, which the hybrid hasn't tested. A separate search, for the crystal's doping limits, found this defect lower, with a formation energy at the valence-band top of −1.24 eV at a charge of +1, though perhaps on another site. So a stable charge or a level may be missing or wrong here.", "HSE06 often makes so wide a gap too narrow, by a few tenths of an eV or, in the widest, by over 2 eV, so levels may lie further from one edge or both than is given, and one just inside the true gap may be missed."]}, "run_times": {"this_property": ["Our DFT code, r²SCAN single point (9 atoms, 81 k-points): 16 s on 4 vCPUs (Intel Xeon).", "Our DFT code, HSE06 single point with band energies (9 atoms, 81 k-points, bands at 8 k-points): 83 s on 16 vCPUs (AMD EPYC).", "Our DFT code, r²SCAN single point with band energies (9 atoms, 192 k-points, bands at 4 k-points): 18 s on 4 vCPUs (Intel Xeon).", "Our DFT code, r²SCAN DFPT Γ-point phonons, permittivity and Born charges with their ground state (9 atoms, 144 k-points, further k-points of its own for the field's response): 22 s on 16 vCPUs (AMD EPYC).", "pydefect, finite-size charge corrections, 20 runs: 1 to 3 s each on 4 vCPUs (AMD EPYC), summing to 38 s.", "Its runs, timed or not, include those on the perfect crystal, and the semilocal search for the defect's structures."]}}